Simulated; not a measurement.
{"material": "amorphous SiO₂/largely crystalline HfO₂ with an oxide layer of 75% V and 25% W", "family": "dipole layers between amorphous silica and largely crystalline hafnia", "design": {"dopant": "W", "codopant": "V", "share": 75}, "added_cations_1e14_per_cm2": {"V": 5.44, "W": 1.81}, "method": "Learned potentials made this structure. NEP89 quenched the two films, and PET-MAD relaxed them, and then, with every mass set to 25 u, melted the middle of the stack at 5000 K, held it at 3200 K for 4.5 ps, cooled it to 1400 K in 9 ps and then to 100 K, and relaxed it. r²SCAN at 500 eV (PAW, Γ point, dipole correction) then relaxed it for up to 12 steps, towards 0.12 eV/Å. Atoms tagged 0 stayed where the potentials put them, and those tagged 2 moved as one body. The undoped stacks' and crystalline oxides' values were calculated beforehand in the DFT code, with the same PAW files. A threshold shift is the vacuum step of a blank, which is the same stack with a layer of HfO₂, less this stack's.", "check_against_measurements": "This method missed its check: for six elements, differences between mean shifts were 0.32 V off, where 0.25 was allowed and predicting no change gives 0.44. That supports a large change's direction, and not its size. The other quantities are unchecked. No measured shift was compared for V. No measured shift was compared for W.", "limits": "There is no silicon channel, gate metal or fixed charge, and the layer was put at the interface by hand. The potentials have no explicit long-range electrostatics. PET-MAD's energies favour large dipoles more than r²SCAN's do, so it probably exaggerates differences between layers. The slab's free faces can set its gap. The melt's height is fixed by an assumed volume for each oxide, which the added thickness mostly repeats.", "note": "This is one small glass. Its step scatters from glass to glass by 0.6 to 1.2 V, depending on the layer, so only the mean of many is a prediction. A state's shares are as the DFT code divides it among the atoms, and another division would give other shares.", "zero_of_the_shifts": "The blank only adds HfO₂ to HfO₂, which should shift nothing, yet its vacuum step lies 0.26 ± 0.05 V from that of the stack with no layer, for an unknown cause. So the zero of these shifts is unsure by about that much, and those from the blank were mostly more negative than the measured ones. This layer's mean shift is negative from the blank and positive from the stack with no layer, so the calculation doesn't show which way it moves a threshold.", "threshold_shift_of_all_cells_V": {"mean": -0.19, "standard_error": 0.072, "cells": 119, "mean_from_the_stack_with_no_layer": 0.081}, "r2SCAN": {"vacuum_step_hafnia_less_silica_eV": -1.235, "slab_gap_eV": 1.997, "highest_filled_state_shares": {"Si": 0.01, "O": 0.96, "Hf": 0.01, "V": 0.01, "W": 0.0}, "lowest_empty_state_shares": {"Si": 0.0, "O": 0.23, "Hf": 0.04, "V": 0.73, "W": 0.0}, "threshold_shift_V": 0.614, "largest_force_left_eV_per_angstrom": 0.095, "dopants": {"V": {"effective_coordination_number": 4.11, "oxygen_bond_angstrom": 1.749, "share_of_its_oxygens_on_Si": 0.21, "share_of_its_oxygens_on_Hf": 0.61}, "W": {"effective_coordination_number": 4.04, "oxygen_bond_angstrom": 1.804, "share_of_its_oxygens_on_Si": 0.11, "share_of_its_oxygens_on_Hf": 0.44}}, "Si_O_Si_bridges": 43, "oxygens_on_one_Si": 10, "O_O_bonds": 0}, "structure_from_the_learned_potentials": {"cell_angstrom": [10.5, 10.5, 31.0], "elements": "Si O O Si Si O O O O Si O O O Si O Si O Si O O O O Si O Si Si Si Si O O Si O O O Si Si Si Si O O O O Si O O O Si O O O O O O O O Si O O O O O O O O O Si O Si O Si O Si O O O Hf O O Hf O Hf Hf Hf O O Hf Hf O Hf O O O Hf O Hf O O O O O Hf Hf O O Hf O Hf O O O O O O Hf Hf O O Hf O O O O O Hf O Hf O O O Hf O Hf O O O Hf Hf O O Hf O O O O O O O O O V O O O V O V O O O V O O W V O O O O O V O W O", "tags": "01111010111010101101110001110011001101001000010100111111110111100010000121221121212121122221121111212221221111211112212212112222221221121211212111111111111111111111111111111", "positions_angstrom": [[6.169, 8.598, 8.879], [9.088, 1.24, 13.177], [9.943, 3.213, 10.052], [9.012, 0.17, 11.968], [7.326, 3.035, 16.392], [3.147, 6.063, 7.12], [2.009, 5.12, 11.78], [7.966, 6.501, 6.376], [5.558, 8.11, 10.289], [7.482, 5.7, 15.043], [7.719, 2.246, 15.023], [3.481, 0.656, 8.54], [7.72, 10.033, 14.632], [1.668, 5.991, 7.81], [6.143, 8.075, 12.865], [1.436, 3.488, 6.511], [1.872, 10.438, 11.228], [2.354, 1.509, 11.492], [7.749, 8.847, 9.07], [10.16, 4.227, 12.638], [5.358, 1.114, 10.535], [1.526, 7.75, 11.575], [9.06, 3.06, 6.856], [9.16, 4.525, 7.501], [2.323, 1.757, 8.727], [9.566, 4.377, 11.124], [6.667, 4.609, 12.132], [1.35, 6.301, 10.826], [2.502, 4.258, 5.498], [5.231, 5.897, 5.72], [8.876, 7.92, 9.757], [7.099, 5.176, 13.567], [0.892, 1.212, 9.249], [1.892, 6.64, 9.29], [6.434, 7.348, 11.425], [8.612, 0.966, 14.706], [6.396, 6.218, 6.864], [0.796, 9.168, 11.244], [6.425, 4.864, 7.801], [9.197, 1.808, 7.89], [9.112, 5.902, 15.104], [5.918, 7.503, 7.72], [6.14, 3.351, 7.224], [2.119, 2.193, 7.175], [5.834, 2.175, 8.294], [2.788, 2.42, 10.146], [3.899, 4.96, 6.147], [8.878, 7.64, 17.354], [10.445, 3.09, 5.916], [4.702, 3.563, 6.475], [10.196, 9.628, 12.327], [3.663, 1.57, 12.422], [10.317, 5.764, 10.671], [1.334, 2.46, 12.285], [5.851, 5.836, 11.459], [5.199, 1.755, 12.003], [7.969, 4.358, 11.209], [9.103, 0.811, 10.478], [7.493, 2.953, 6.342], [5.774, 3.255, 12.154], [8.041, 7.338, 11.06], [10.278, 8.75, 9.992], [4.427, 1.142, 19.69], [9.209, 6.753, 8.708], [0.376, 6.528, 6.889], [5.028, 0.92, 8.958], [5.1, 9.475, 14.783], [9.854, 1.72, 9.372], [5.696, 10.062, 8.458], [9.309, 6.097, 7.259], [1.32, 4.409, 7.871], [1.263, 4.01, 12.774], [7.314, 10.119, 23.684], [6.842, 7.057, 15.615], [2.061, 2.384, 25.45], [5.565, 3.755, 23.975], [0.099, 8.414, 19.915], [5.184, 0.893, 21.985], [3.816, 6.339, 25.078], [5.486, 6.382, 21.174], [2.064, 3.754, 23.977], [3.693, 7.441, 21.188], [9.064, 9.006, 23.977], [1.898, 8.776, 21.877], [5.567, 5.194, 25.501], [7.52, 2.787, 21.341], [9.976, 1.688, 17.878], [7.313, 7.594, 23.493], [0.316, 6.34, 25.078], [0.312, 7.592, 23.493], [9.064, 7.635, 25.451], [3.914, 3.801, 19.806], [0.398, 4.762, 20.934], [5.566, 10.444, 25.5], [6.104, 0.928, 18.332], [8.324, 0.515, 18.402], [9.383, 3.538, 21.902], [7.56, 4.92, 20.795], [2.061, 7.634, 25.453], [4.616, 7.653, 17.066], [2.064, 9.004, 23.979], [7.316, 6.34, 25.077], [3.809, 7.592, 23.494], [5.45, 8.739, 21.895], [0.314, 1.091, 25.075], [0.314, 10.118, 23.687], [0.22, 1.781, 21.272], [5.573, 3.522, 21.862], [9.125, 8.738, 21.867], [8.556, 2.978, 17.416], [0.31, 2.342, 23.491], [2.311, 2.564, 18.178], [4.003, 0.186, 17.526], [8.861, 9.837, 19.995], [6.836, 7.602, 17.539], [9.064, 10.444, 25.501], [3.808, 2.342, 23.492], [5.778, 4.805, 19.858], [0.316, 4.87, 23.688], [2.065, 10.443, 25.501], [1.88, 3.593, 21.805], [5.562, 2.385, 25.446], [1.332, 0.294, 14.354], [2.453, 0.761, 18.836], [2.067, 5.192, 25.502], [3.815, 1.091, 25.076], [9.062, 2.385, 25.447], [3.815, 4.869, 23.687], [5.562, 7.635, 25.449], [9.065, 3.756, 23.975], [6.632, 2.707, 19.591], [7.315, 1.092, 25.074], [3.814, 10.118, 23.687], [10.422, 3.01, 19.742], [6.66, 10.286, 20.098], [5.564, 9.006, 23.976], [3.813, 2.392, 21.338], [7.31, 2.344, 23.49], [3.819, 9.118, 20.072], [7.642, 6.927, 21.363], [9.066, 5.194, 25.501], [8.768, 1.04, 21.261], [7.315, 4.871, 23.685], [9.665, 6.31, 21.36], [1.828, 4.168, 14.304], [6.018, 2.264, 16.941], [10.48, 8.585, 15.205], [3.594, 6.223, 19.363], [1.123, 0.282, 17.316], [0.453, 7.824, 21.417], [3.111, 4.724, 16.974], [6.202, 9.582, 17.355], [7.703, 8.012, 19.726], [9.944, 7.119, 16.106], [1.265, 5.039, 19.094], [5.163, 10.13, 20.875], [9.68, 0.666, 15.879], [3.102, 2.075, 15.57], [7.603, 9.879, 12.041], [0.874, 10.031, 15.65], [0.742, 6.448, 16.726], [2.202, 1.192, 20.919], [4.308, 9.239, 16.381], [2.861, 4.816, 18.722], [0.172, 0.477, 19.613], [6.307, 5.904, 18.395], [0.499, 2.921, 16.418], [6.954, 4.537, 16.022], [1.709, 6.436, 21.278], [6.494, 9.715, 13.472], [2.566, 9.113, 15.961], [2.143, 3.4, 16.006], [5.904, 0.801, 13.121]]}, "structure_after_r2SCAN": {"cell_angstrom": [10.5, 10.5, 31.0], "elements": "Si O O Si Si O O O O Si O O O Si O Si O Si O O O O Si O Si Si Si Si O O Si O O O Si Si Si Si O O O O Si O O O Si O O O O O O O O Si O O O O O O O O O Si O Si O Si O Si O O O Hf O O Hf O Hf Hf Hf O O Hf Hf O Hf O O O Hf O Hf O O O O O Hf Hf O O Hf O Hf O O O O O O Hf Hf O O Hf O O O O O Hf O Hf O O O Hf O Hf O O O Hf Hf O O Hf O O O O O O O O O V O O O V O V O O O V O O W V O O O O O V O W O", "tags": "01111010111010101101110001110011001101001000010100111111110111100010000121221121212121122221121111212221221111211112212212112222221221121211212111111111111111111111111111111", "positions_angstrom": [[6.169, 8.598, 8.879], [9.109, 1.206, 13.196], [9.935, 3.216, 10.029], [9.023, 0.154, 11.972], [7.318, 2.999, 16.388], [3.147, 6.063, 7.12], [1.981, 5.091, 11.769], [7.966, 6.501, 6.376], [5.549, 8.107, 10.28], [7.474, 5.666, 15.013], [7.734, 2.196, 15.04], [3.481, 0.656, 8.54], [7.717, 9.996, 14.627], [1.668, 5.991, 7.81], [6.134, 8.063, 12.847], [1.436, 3.488, 6.511], [1.866, 10.419, 11.213], [2.34, 1.491, 11.483], [7.749, 8.847, 9.07], [10.128, 4.197, 12.617], [5.35, 1.107, 10.535], [1.515, 7.726, 11.58], [9.06, 3.06, 6.856], [9.16, 4.525, 7.501], [2.323, 1.757, 8.727], [9.545, 4.37, 11.103], [6.649, 4.594, 12.104], [1.336, 6.284, 10.821], [2.502, 4.258, 5.498], [5.231, 5.897, 5.72], [8.868, 7.913, 9.76], [7.093, 5.159, 13.533], [0.892, 1.212, 9.249], [1.892, 6.64, 9.29], [6.42, 7.335, 11.412], [8.616, 0.915, 14.714], [6.396, 6.218, 6.864], [0.794, 9.147, 11.246], [6.425, 4.864, 7.801], [9.197, 1.808, 7.89], [9.103, 5.873, 15.069], [5.918, 7.503, 7.72], [6.14, 3.351, 7.224], [2.119, 2.193, 7.175], [5.834, 2.175, 8.294], [2.783, 2.421, 10.146], [3.899, 4.96, 6.147], [8.834, 7.555, 17.34], [10.445, 3.09, 5.916], [4.702, 3.563, 6.475], [10.196, 9.6, 12.331], [3.648, 1.548, 12.416], [10.299, 5.761, 10.665], [1.31, 2.433, 12.268], [5.835, 5.824, 11.436], [5.184, 1.742, 12.004], [7.946, 4.341, 11.172], [9.12, 0.808, 10.488], [7.493, 2.953, 6.342], [5.748, 3.246, 12.14], [8.024, 7.318, 11.05], [10.269, 8.736, 9.999], [4.316, 1.111, 19.704], [9.209, 6.753, 8.708], [0.376, 6.528, 6.889], [5.028, 0.92, 8.958], [5.103, 9.458, 14.763], [9.854, 1.72, 9.372], [5.696, 10.062, 8.458], [9.309, 6.097, 7.259], [1.32, 4.409, 7.871], [1.229, 3.981, 12.755], [7.126, 9.996, 23.67], [6.815, 7.008, 15.594], [1.872, 2.26, 25.436], [5.376, 3.632, 23.96], [-0.077, 8.333, 19.903], [5.014, 0.794, 21.994], [3.628, 6.215, 25.063], [5.316, 6.316, 21.129], [1.876, 3.63, 23.963], [3.509, 7.378, 21.134], [8.875, 8.882, 23.963], [1.721, 8.674, 21.852], [5.379, 5.07, 25.487], [7.36, 2.716, 21.327], [9.905, 1.63, 17.891], [7.124, 7.47, 23.479], [0.128, 6.217, 25.063], [0.123, 7.469, 23.479], [8.876, 7.511, 25.436], [3.761, 3.758, 19.832], [0.236, 4.683, 20.916], [5.378, 10.32, 25.486], [6.001, 0.888, 18.311], [8.21, 0.474, 18.389], [9.226, 3.452, 21.878], [7.383, 4.846, 20.799], [1.873, 7.51, 25.438], [4.575, 7.605, 17.02], [1.875, 8.881, 23.964], [7.128, 6.217, 25.062], [3.621, 7.469, 23.48], [5.256, 8.655, 21.867], [0.126, 0.967, 25.061], [0.126, 9.994, 23.673], [0.078, 1.699, 21.256], [5.41, 3.427, 21.849], [8.952, 8.642, 21.847], [8.526, 2.954, 17.437], [0.122, 2.218, 23.477], [2.22, 2.547, 18.17], [3.991, 0.159, 17.528], [8.717, 9.787, 19.972], [6.78, 7.527, 17.529], [8.876, 10.32, 25.486], [3.619, 2.218, 23.477], [5.622, 4.747, 19.826], [0.128, 4.746, 23.674], [1.877, 10.319, 25.487], [1.684, 3.486, 21.799], [5.373, 2.262, 25.432], [1.287, 0.268, 14.351], [2.397, 0.723, 18.812], [1.879, 5.069, 25.488], [3.626, 0.968, 25.061], [8.873, 2.262, 25.432], [3.626, 4.745, 23.673], [5.374, 7.511, 25.435], [8.876, 3.632, 23.961], [6.497, 2.635, 19.578], [7.127, 0.968, 25.059], [3.625, 9.994, 23.673], [10.286, 2.921, 19.723], [6.505, 10.204, 20.078], [5.375, 8.882, 23.962], [3.659, 2.319, 21.337], [7.121, 2.221, 23.476], [3.656, 9.078, 20.043], [7.474, 6.852, 21.327], [8.877, 5.07, 25.486], [8.61, 0.968, 21.246], [7.127, 4.747, 23.671], [9.488, 6.225, 21.312], [1.777, 4.127, 14.29], [6.002, 2.231, 16.927], [10.497, 8.53, 15.224], [3.423, 6.159, 19.341], [1.091, 0.229, 17.334], [0.253, 7.739, 21.408], [3.011, 4.685, 16.973], [6.165, 9.521, 17.324], [7.555, 7.942, 19.69], [9.922, 7.064, 16.101], [1.105, 4.951, 19.074], [5.006, 10.058, 20.857], [9.661, 0.584, 15.897], [3.079, 2.047, 15.571], [7.612, 9.867, 12.037], [0.862, 9.993, 15.652], [0.706, 6.369, 16.733], [2.065, 1.123, 20.885], [4.31, 9.209, 16.36], [2.703, 4.731, 18.708], [0.027, 0.385, 19.612], [6.215, 5.826, 18.369], [0.443, 2.812, 16.376], [6.964, 4.498, 15.992], [1.528, 6.346, 21.27], [6.492, 9.696, 13.454], [2.558, 9.129, 15.952], [2.075, 3.345, 15.988], [5.908, 0.795, 13.112]]}, "run_times": ["melt and quench of 2 cells with the learned potential PET-MAD, 64 runs (173 atoms): 3,516 to 6,441 s each on 4 vCPUs (AMD EPYC).", "r²SCAN relaxation, 128 runs (173 atoms): 107 to 1,546 s each on 16 vCPUs (AMD EPYC, Intel Xeon).", "HSE06 single point, 4 runs (173 atoms): 647 to 3,188 s each on 16 vCPUs (AMD EPYC, Intel Xeon)."]}